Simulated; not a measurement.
{"formula": "FePd2Pt6", "space_group": "P4_2/mnm", "property": "orbital make-up of the electronic states", "method": {"name": "r²SCAN, with Löwdin's projections of the states", "program": "our DFT code", "known_error": "In our tests on 61 crystals, our DFT code and VASP agreed within 0.05 eV on a centre and 1 point on a share nine times in ten, but another choice of orbitals often changes a share by 10 to 60% of itself, and typically moves a centre by 0.1 eV, or by 0.3 for an early metal's d and 0.7 for a metal's p."}, "notes": ["Our DFT code projects the states on free atoms' orbitals, made orthogonal by Löwdin's method, and our own script averages over energy, so counts and shares are approximate.", "A shell's centre is the mean energy of the middle 80% of its filled states, over all its element's atoms, and its marks are the means around their 10% and 90% points. Its count includes its share of the bonds, so a formally empty shell has one too.", "Energies are from the Fermi level, and states are counted down to −12 eV. A shell may have gaps between its marks, so its centre is a mean and needn't be a level. Weight in a distant band can pull a mark far out, and the centre too.", "Densities of states are of both spins, and are converged to about 5%, except beside narrow peaks and in dips. Those at the Fermi level are averaged over about 0.1 eV, so beside a steep edge they take in its tail.", "The rest of the states lies in shells that aren't named, such as most elements' outer s, or in no orbital, as between the atoms. Most metals' empty p shells aren't projected on, so their neighbours' counts and shares take in part of that weight.", "These states are calculated without spin–orbit coupling, which would split Pt 5d.", "The remaining notes are on the crystal's structure and ground state.", "r²SCAN puts the magnetic metals Cr, Fe and Co too low in energy beside many of their compounds, so one that has been made can seem unstable, most of all where that element is among its competing phases.", "r²SCAN can give a metal moments that are too large, or that the real one lacks, and can choose the wrong order."], "values": {"filled_shells": {"Fe 3d": {"electrons_per_atom": 6.3, "centre_eV": -4.13, "lower_mark_eV": -5.9, "upper_mark_eV": -1.4}, "Pd 4d": {"electrons_per_atom": 9.2, "centre_eV": -3.1, "lower_mark_eV": -5.7, "upper_mark_eV": -0.8}, "Pt 5d": {"electrons_per_atom": 9.0, "centre_eV": -3.35, "lower_mark_eV": -5.9, "upper_mark_eV": -0.8}}, "states_at_the_fermi_level_per_eV_per_atom": 0.84, "mean_states_per_eV_per_atom_in_ranges_from_the_fermi_level": {"−1.5 to 0 eV": 1.25, "−0.3 to 0 eV": 0.84, "0 to 0.3 eV": 0.77, "0 to 1.5 eV": 0.7}, "shares_at_the_fermi_level_percent": {"Pt 5d": 67, "Pd 4d": 20, "Fe 3d": 3, "the rest": 9}, "states_at_the_fermi_level_per_eV_per_atom_of_its_element": {"Fe 3d": 0.25, "Pd 4d": 0.78, "Pt 5d": 0.85}}, "structure": {"cell": {"a": 8.316, "c": 3.877}, "sites": [["Fe", "2a", 0, 0, 0], ["Pd", "4f", 0.3372, 0.3372, 0], ["Pt", "4g", 0.3377, 0.6623, 0], ["Pt", "8i", 0.0012, 0.3292, 0]], "relaxed_in": "r²SCAN", "starting_structure": "a guess, made by putting other elements into another crystal's structure, and relaxing or resizing it with learned potentials"}, "ground_state": {"method": "r²SCAN", "program": "our DFT code", "energy_above_hull_meV_per_atom": 4, "magnetic_order": "ferromagnetic"}, "notes_on_the_results": {"notes": ["Within 1.5 eV of the Fermi level the density of states, per eV and atom and averaged over about 0.1 eV, is highest (1.73) at −0.90 eV. Within 1.5 eV of the Fermi level it is lowest (0.31) at the upper end of that range."]}, "run_times": {"this_property": ["Our DFT code, r²SCAN single point with density of states (18 atoms, 225 k-points, 1,088-point k-mesh for the density of states, spin-polarised): 5.0 min on 16 vCPUs (Intel Xeon)."]}}